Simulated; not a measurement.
{"formula": "MgB7", "space_group": "Imma", "property": "phonon spectrum", "method": {"name": "harmonic phonons by finite displacements in r²SCAN", "program": "The DFT code for the forces and phonopy 4.13 for the interpolation, with our own scripts for the force constants and sums", "known_error": "In our tests of r²SCAN on insulators without moments, the highest optical frequency at Γ, without any longitudinal shift, was typically 1.3% from the measured one (91 crystals) and the entropy at 298 K 1.2% (62), with nine in ten within about 6 and 4%, but one soft polar mode was 30% too low."}, "notes": ["The force constants are from frozen waves at 5 distinct wavevectors, on a superlattice that is at least 11 Å across.", "The LO–TO splitting is from Born charges and ε∞ found by perturbation theory with r²SCAN.", "The sums over the modes are given whether or not the crystal survives to each temperature, and leave out anharmonicity and thermal expansion.", "An instability between the calculated wavevectors could be missed, as could a weak one to a uniform strain.", "The Debye temperature is that of a Debye spectrum with the same mean frequency, and can lie far from the usual one, which rests on the sound waves.", "The dispersion's lines are in the reciprocal axes of the conventional cell, and run from Γ up to the wave that doubles the primitive cell. A point with * is interpolated, which is least sure for the lowest branches, and can make a real mode imaginary. At ζ = 0 the longitudinal modes have their shift for that direction. Only the lowest and the highest modes are listed, and … stands for the rest.", "Wavevectors q are in the reciprocal axes of the conventional cell.", "The remaining notes are on the crystal's structure and ground state.", "The gap in r²SCAN is typically 20 to 30% too narrow, by our tests."], "values": {"has_imaginary_modes": false, "highest_frequency_cm-1": 1035, "optical_frequencies_at_gamma_cm-1": [45, 136, 143, 168, 196, 202, 220, 246, 324, 334, 340, 361, 369, 376, 415, 416, 453, 454, 474, 503, 505, 506, 519, 520, 538, 543, 544, 558, 558, 572, 577, 581, 596, 597, 601, 606, 611, 612, 624, 636, 647, 651, 665, 681, 684, 692, 701, 702, 702, 708, 709, 726, 728, 728, 733, 738, 739, 746, 756, 756, 761, 779, 786, 793, 793, 800, 800, 805, 807, 817, 820, 836, 842, 862, 867, 885, 895, 896, 906, 914, 920, 938, 944, 961, 966, 970, 984, 988, 991, 1006, 1007, 1010, 1035], "frequencies_at_zone_boundary_cm-1": {"q = (0, 0, 1)": [46, 129, 147, 184, 185, 191, 210, 224, 232, 247, 305, 318, 323, 338, 341, 345, 351, 363, 390, 446, 446, 452, 460, 512, 521, 525, 546, 549, 550, 552, 557, 564, 576, 577, 584, 591, 602, 603, 607, 618, 618, 618, 622, 644, 654, 656, 685, 688, 690, 693, 696, 701, 703, 703, 714, 718, 723, 723, 730, 730, 733, 750, 751, 777, 778, 779, 785, 796, 806, 810, 812, 814, 822, 822, 845, 847, 852, 890, 900, 900, 900, 907, 911, 927, 946, 952, 953, 953, 973, 976, 982, 1003, 1008, 1011, 1015, 1031], "q = (0, 1/2, 1/2)": [46, 131, 143, 162, 166, 180, 220, 224, 233, 261, 276, 286, 306, 332, 341, 349, 392, 394, 413, 425, 434, 435, 444, 459, 512, 529, 531, 545, 561, 562, 567, 577, 584, 590, 595, 599, 601, 603, 611, 620, 626, 628, 632, 637, 645, 645, 661, 670, 679, 691, 698, 703, 704, 711, 718, 726, 728, 731, 747, 748, 751, 759, 761, 775, 779, 780, 793, 799, 805, 805, 807, 810, 822, 824, 824, 841, 857, 862, 888, 892, 904, 911, 919, 920, 946, 951, 951, 957, 975, 981, 992, 994, 1007, 1010, 1012, 1029], "q = (1/2, 0, 1/2)": [105, 117, 144, 146, 197, 205, 223, 239, 251, 278, 284, 318, 324, 340, 353, 370, 394, 398, 403, 438, 445, 453, 471, 500, 515, 519, 520, 524, 550, 559, 560, 570, 583, 586, 592, 593, 595, 606, 606, 606, 608, 634, 641, 656, 656, 670, 670, 673, 678, 683, 687, 694, 697, 702, 718, 723, 727, 732, 735, 751, 755, 761, 762, 765, 766, 773, 781, 783, 805, 807, 815, 819, 823, 827, 830, 840, 846, 850, 890, 906, 907, 910, 910, 911, 926, 935, 948, 960, 977, 998, 1000, 1001, 1006, 1010, 1017, 1030], "q = (1/2, 1/2, 0)": [113, 113, 146, 146, 199, 199, 224, 224, 272, 272, 291, 291, 325, 325, 376, 376, 389, 389, 414, 414, 450, 450, 484, 484, 506, 506, 547, 547, 554, 554, 567, 567, 576, 576, 602, 602, 610, 610, 618, 618, 622, 622, 639, 639, 658, 658, 663, 663, 672, 672, 680, 680, 701, 701, 724, 724, 734, 734, 743, 743, 763, 763, 767, 767, 774, 774, 791, 791, 803, 803, 806, 806, 823, 823, 828, 828, 842, 842, 899, 899, 904, 904, 921, 921, 936, 936, 948, 948, 985, 985, 1002, 1002, 1009, 1009, 1026, 1026]}, "dispersion_cm-1": {"(ζ, 0, 0)": {"ζ = 0": [0, 0, 0, 110, 136, 143, 168, 202, 213, 220, 246, 324, 334, 340, 361, 369, 376, "…", 1005, 1006, 1007, 1010, 1035], "ζ = 1/2*": [111, 120, 127, 158, 192, 207, 208, 237, 256, 274, 303, 305, 310, 313, 362, "…", 998, 1001, 1010, 1010, 1023, 1030], "ζ = 1": [46, 129, 147, 184, 185, 191, 210, 224, 232, 247, 305, 318, 323, 338, 341, "…", 1003, 1008, 1011, 1015, 1031]}, "(0, ζ, 0)": {"ζ = 0": [0, 0, 0, 45, 136, 143, 196, 202, 203, 220, 246, 324, 334, 340, 361, 369, 408, "…", 991, 1006, 1007, 1010, 1035], "ζ = 1/2*": [43, 109, 138, 139, 145, 181, 195, 206, 214, 232, 241, 315, 340, 349, 355, "…", 1000, 1007, 1008, 1011, 1033], "ζ = 1": [46, 129, 147, 184, 185, 191, 210, 224, 232, 247, 305, 318, 323, 338, 341, "…", 1003, 1008, 1011, 1015, 1031]}, "(0, 0, ζ)": {"ζ = 0": [0, 0, 0, 45, 136, 143, 168, 196, 204, 220, 287, 324, 334, 340, 361, 369, 376, "…", 991, 1006, 1007, 1010, 1035], "ζ = 1/2*": [40, 131, 145, 151, 177, 186, 199, 215, 221, 245, 289, 301, 325, 329, 343, "…", 1001, 1004, 1012, 1013, 1029], "ζ = 1": [46, 129, 147, 184, 185, 191, 210, 224, 232, 247, 305, 318, 323, 338, 341, "…", 1003, 1008, 1011, 1015, 1031]}}, "density_of_states": {"bin_width_cm-1": 100, "percent_of_modes": [1, 5, 6, 7, 6, 13, 16, 17, 12, 12, 5]}, "mean_frequency_cm-1": 643, "mean_frequency_by_element_cm-1": {"Mg": 263, "B": 697}, "debye_temperature_of_the_mean_frequency_K": 1234, "widest_gap_cm-1": 0, "zero_point_energy_meV_per_atom": 119.6, "vibrational_free_energy_meV_per_atom": {"50 K": 120, "100 K": 119, "200 K": 117, "298 K": 111, "600 K": 68, "1000 K": -37}, "vibrational_entropy_J_per_K_mol_atoms": {"50 K": 0.2, "100 K": 1.1, "200 K": 4.0, "298 K": 7.8, "600 K": 19.4, "1000 K": 30.5}, "isochoric_heat_capacity_J_per_K_mol_atoms": {"50 K": 0.6, "100 K": 2.2, "200 K": 7.1, "298 K": 12.2, "600 K": 20.2, "1000 K": 23.0}, "isochoric_specific_heat_at_298_K_J_per_g_K": 0.979, "mean_on_site_force_constant_N_per_m": {"Mg": 136, "B": 335}, "rms_displacement_along_one_axis_at_298_K_Å": {"Mg": 0.11, "B": 0.057}, "rms_displacement_along_one_axis_at_0_K_Å": {"Mg": 0.061, "B": 0.05}, "rms_displacement_by_axis_at_298_K_Å": {"Mg": {"a": 0.146, "b": 0.093, "c": 0.082}, "B": {"a": 0.056, "b": 0.059, "c": 0.057}}}, "structure": {"cell": {"a": 5.957, "b": 10.436, "c": 8.1}, "sites": [["Mg", "4c", 0.25, 0.25, 0.25], ["Mg", "4e", 0, 0.25, 0.6348], ["B", "8h", 0, 0.0825, 0.1761], ["B", "8h", 0, 0.1411, 0.3843], ["B", "8h", 0, 0.1662, 0.9755], ["B", "16j", 0.1557, 0.0637, 0.8368], ["B", "16j", 0.2468, 0.078, 0.0447]], "relaxed_in": "r²SCAN", "starting_structure": "a measured one from the Crystallography Open Database"}, "ground_state": {"method": "r²SCAN", "program": "dft", "energy_above_hull_meV_per_atom": 0, "magnetic_order": "none"}, "notes_on_the_results": {"notes": ["The optical frequencies at Γ are without the shift of the longitudinal modes, which takes none above the highest.", "The zone's boundary is listed only where a wave doubles the cell. The softest mode there has 100% of its kinetic energy on Mg, and moves the atoms mostly along a. Mg moves furthest.", "The spectrum has no gap wider than 6 cm⁻¹."]}, "run_times": {"this_property": ["r²SCAN single point, 127 runs: from 4 s (32 atoms, 128 k-points) to 58 s (64 atoms, 64 k-points) on 16 vCPUs, summing to 49 min.", "r²SCAN DFPT permittivity and Born charges with their ground state (32 atoms, 72 k-points, 288-point k-mesh for the field's response in a reduced basis): 77 s on 16 vCPUs (AMD EPYC).", "phonopy, phonon spectrum and thermal properties from given force constants (32 atoms): 11 s on 4 vCPUs (AMD EPYC).", "phonopy, phonon density of states from given force constants (32 atoms): 5 s on 4 vCPUs (AMD EPYC).", "phonopy, phonon dispersion from given force constants (32 atoms): 1 s on 4 vCPUs (AMD EPYC).", "Together these used 13 vCPU-hours."]}}